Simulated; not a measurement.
{"formula": "MgZnO2", "space_group": "R-3m", "property": "infrared spectrum", "method": {"name": "r²SCAN, from the harmonic vibrations at Γ and the Born charges", "program": "dft", "known_error": "In our tests of r²SCAN on 200 measured infrared and Raman lines of 41 crystals, half of the frequencies were within 1.6% and nine in ten within 7%, soft ones worst, but no intensity was compared with a measurement."}, "notes": ["By symmetry, the optical modes are A1g + Eg, seen in Raman spectra alone; and 2A2u + 2Eu, seen in infrared spectra alone.", "Only a few kinds of bond are examined in naming a mode's motion, so it may also stretch others.", "The lines are at their harmonic, transverse frequencies. Stability away from Γ wasn't calculated. Intensities are areas, averaged over directions and for a mole of the formula as it's written. A relative one has the largest as 100, and is null where symmetry forbids the line. Brackets give the direction of the field that is absorbed. Only the main shares of the kinetic energy are given.", "The remaining notes are on the crystal's structure and ground state.", "The gap in r²SCAN is typically 20 to 30% too narrow, by our tests."], "structure": {"cell": {"a": 3.001, "c": 14.626}, "sites": [["Mg", "3a", 0, 0, 0], ["Zn", "3b", 0, 0, 0.5], ["O", "6c", 0, 0, 0.2523]], "relaxed_in": "r²SCAN", "starting_structure": "a calculated one from the Alexandria database"}, "values": {"infrared_active_lines": 4, "strongest_line_cm-1": 356, "its_intensity_km_per_mol": 1431, "total_intensity_km_per_mol": 2491, "highest_polar_longitudinal_frequency_cm-1": 657, "lines": [{"frequency_cm-1": 167, "symmetry": "Eu (⊥ c)", "relative_intensity": 16, "raman_active": false, "kinetic_energy": "Zn 46%, Mg 31%, O 23%"}, {"frequency_cm-1": 302, "symmetry": "A2u (∥ c)", "relative_intensity": 42, "raman_active": false, "kinetic_energy": "O 69%, Zn 31%", "motion": "stretches Zn–O"}, {"frequency_cm-1": 306, "symmetry": "Eg", "relative_intensity": null, "raman_active": true, "kinetic_energy": "O 100%"}, {"frequency_cm-1": 356, "symmetry": "Eu (⊥ c)", "relative_intensity": 100, "raman_active": false, "kinetic_energy": "O 51%, Mg 49%", "motion": "stretches Mg–O"}, {"frequency_cm-1": 439, "symmetry": "A2u (∥ c)", "relative_intensity": 16, "raman_active": false, "kinetic_energy": "Mg 80%, Zn 15%", "motion": "stretches Mg–O"}, {"frequency_cm-1": 557, "symmetry": "A1g", "relative_intensity": null, "raman_active": true, "kinetic_energy": "O 100%", "motion": "stretches Zn–O and Mg–O"}]}, "ground_state": {"method": "r²SCAN", "program": "dft", "energy_above_hull_meV_per_atom": 50, "magnetic_order": "none"}, "notes_on_the_results": {"notes": ["The Born charges, as means over directions and each element's atoms, are 2.12 for Mg, 2.23 for Zn and −2.17 for O."]}, "run_times": {"this_property": ["r²SCAN DFPT Γ-point phonons, permittivity and Born charges with their ground state (4 atoms, 256 k-points, further k-points of its own for the field's response): 10 s on 4 vCPUs (AMD EPYC)."]}}